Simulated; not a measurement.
{"formula": "La2Ag3Au2", "space_group": "C2/m", "property": "plasma frequency and Fermi velocity", "method": {"name": "r²SCAN", "program": "The DFT code and BoltzTraP2 26.3.1", "known_error": "In our tests on 28 metals, its plasma frequencies missed the measured ones by 13% in the median and were mostly too high, most of all in the magnets Fe and FeSn, at 1.7 and 2.6 times the measured."}, "notes": ["BoltzTraP2 interpolated the bands from 7591 irreducible k-points. The sums over the Fermi surface are at 300 K, without spin–orbit coupling. The plasma frequency is Drude's, unscreened. All electrons are taken to have one mean free path λ, which isn't calculated. Correlations that make electrons heavier are left out."], "structure": {"cell": {"a": 10.293, "b": 4.554, "c": 7.282, "beta": 107.07}, "sites": [["La", "4i", 0.368, 0, 0.2296], ["Ag", "2a", 0, 0, 0], ["Ag", "4i", 0.1149, 0, 0.4266], ["Au", "4i", 0.3333, 0, 0.787]], "relaxed_in": "r²SCAN", "starting_structure": "a calculated one from the Alexandria database"}, "values": {"plasma_frequency_eV": 3.48, "rms_fermi_velocity_1e5_m_per_s": 4.34, "resistivity_times_mean_free_path_1e-16_ohm_m2": 19.7, "lowest_plasma_frequency_eV": 2.66, "highest_plasma_frequency_eV": 3.89, "resistivity_times_mean_free_path_along_best_axis_1e-16_ohm_m2": 16.7, "resistivity_times_mean_free_path_along_worst_axis_1e-16_ohm_m2": 27.4}, "ground_state": {"method": "r²SCAN", "program": "dft", "energy_above_hull_meV_per_atom": 7, "magnetic_order": "none"}, "notes_on_the_results": {"notes": ["The plasma frequency is 3.89 eV normal to the ab plane, 3.75 along b and 2.66 along a, with a root mean square of 3.48. On their own k-mesh, these sums have 0.57 states per eV and atom at the Fermi level.", "The resistivity times λ is 16.7 × 10⁻¹⁶ Ω m² at 6° from the normal to the ab plane, 18.0 along b and 27.4 at 6° from a, with a harmonic mean of 19.7."]}, "run_times": {"this_property": ["r²SCAN single point with band energies, 17 runs (7 atoms, 288 k-points): from 8 s (bands at 134 k-points) to 29 s (bands at 1,084 k-points) on 16 vCPUs (AMD EPYC), summing to 5.4 min.", "BoltzTraP2, band interpolation and Boltzmann transport, 4 runs (7 atoms, 5 bands): from 6 s (134 irreducible k-points) to 35 s (2,658 irreducible k-points) on 4 vCPUs (AMD EPYC), summing to 56 s.", "BoltzTraP2, band interpolation and Boltzmann transport (7 atoms, 5 bands, 7,591 irreducible k-points): 2.6 min on 32 vCPUs (AMD EPYC).", "Together these used 2.9 vCPU-hours."]}}